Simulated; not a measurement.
{"formula": "C22H24Er2O16", "space_group": "P-1", "property": "band gap under pressure", "method": {"name": "r²SCAN+rVV10, from cells of slightly less and more volume with the shape and atoms relaxed, at 0 K", "program": "our DFT code", "known_error": "In our tests of r²SCAN on nine mostly stiff crystals without moments, the gap's dE/d ln V was on average 1.0 eV from the measured one and its dE/dP 7 meV per GPa, though a soft crystal's error per GPa can be many times that; none of those tests used our PAW files with 4f in the core."}, "notes": ["Its molecules, chains or layers are only weakly bound to one another, so the modulus, and any slope per GPa, is rough.", "With 4f held in the core, the band edges are those of the other electrons, and the real crystal may have a 4f level between them.", "The remaining notes are on the crystal's structure and ground state.", "Er is calculated as trivalent, with its 4f electrons held in the core, so their moment and levels are left out. Its PAW file is pslibrary's, regenerated with an added f projector that was set by agreement with VASP.", "The gap in r²SCAN+rVV10 is usually too narrow, but the 4f levels that are left out, above all Pr's and Tb's, can really lie inside a wide gap, and make the real one narrower still."], "caution": "Some of these results are doubtful; see the notes after them.", "values": {"gap_slope_with_pressure_meV_per_GPa": null, "gap_slope_with_log_volume_eV": null, "least_direct_gap_slope_with_log_volume_eV": 0.06, "hydrostatic_bulk_modulus_GPa": 29.9}, "structure": {"cell": {"a": 6.632, "b": 9.899, "c": 10.322, "alpha": 93.65, "beta": 106.59, "gamma": 108.64}, "sites": [["Er", "2i", 0.2375, 0.4171, 0.0777], ["H", "2i", 0.0334, 0.6549, 0.6927], ["H", "2i", 0.1245, 0.6046, 0.4219], ["H", "2i", 0.0851, 0.871, 0.3287], ["H", "2i", 0.1058, 0.8623, 0.9659], ["H", "2i", 0.1418, 0.4109, 0.5638], ["H", "2i", 0.2388, 0.7673, 0.0553], ["H", "2i", 0.1982, 0.8396, 0.5718], ["H", "2i", 0.3045, 0.6645, 0.6865], ["H", "2i", 0.1322, 0.1419, 0.8901], ["H", "2i", 0.3588, 0.261, 0.8876], ["H", "2i", 0.4083, 0.0531, 0.7557], ["H", "2i", 0.4125, 0.3302, 0.4523], ["C", "2i", 0.0292, 0.4706, 0.567], ["C", "2i", 0.1441, 0.5934, 0.6921], ["C", "2i", 0.1706, 0.128, 0.2313], ["C", "2i", 0.1895, 0.5381, 0.8257], ["C", "2i", 0.1819, 0.9644, 0.4094], ["C", "2i", 0.2432, 0.1028, 0.3756], ["C", "2i", 0.2445, 0.9469, 0.5457], ["C", "2i", 0.3636, 0.0669, 0.6491], ["C", "2i", 0.3658, 0.2227, 0.4786], ["C", "2i", 0.4241, 0.2054, 0.6156], ["C", "2i", 0.4537, 0.6638, 0.2775], ["O", "2i", 0.0073, 0.0325, 0.1422], ["O", "2i", 0.0326, 0.4898, 0.8772], ["O", "2i", 0.1133, 0.7659, 0.9771], ["O", "2i", 0.2199, 0.2467, 0.9098], ["O", "2i", 0.2762, 0.2504, 0.2084], ["O", "2i", 0.3811, 0.5354, 0.8892], ["O", "2i", 0.404, 0.6773, 0.1501], ["O", "2i", 0.4021, 0.5401, 0.3089]], "relaxed_in": "r²SCAN+rVV10", "starting_structure": "a measured one from the Crystallography Open Database"}, "ground_state": {"method": "r²SCAN+rVV10", "program": "our DFT code", "energy_above_hull_meV_per_atom": 113, "band_gap_eV": 3.72, "magnetic_order_without_4f_moments": "none"}, "notes_on_the_results": {"notes": ["With 2% less and more volume (steps of 0.02 in ln V), and the shape and atoms relaxed, the pressure changes by +0.62 and −0.57 GPa, which is a bulk modulus of 29.9 GPa. Each 1% of volume changes a by 0.44%, b by 0.71% and c by 0.16%, and the angles too.", "The r²SCAN+rVV10 gap changes by −68 meV when squeezed and by +48 meV when stretched. Those make no single slope, as the bottom of the conduction bands moves to another k-point when stretched. The squeezed side alone gives a dE/d ln V of 3.42 eV and the stretched side 2.39, and neither counts as a result.", "The least direct gap changes by −1 meV when squeezed and by +2 meV when stretched, so its dE/d ln V is 0.06 eV and its dE/dP is −2.0 meV per GPa.", "A slope of under 1 eV in the volume is within the method's error, so even its sign is unsure."]}, "run_times": {"this_property": ["Our DFT code, r²SCAN+rVV10 relaxation in a fixed cell, 11 runs (64 atoms, 72 k-points): from 45 s (1 step) to 2.0 min (8 steps) on 16 vCPUs (AMD EPYC), summing to 17 min.", "Our DFT code, r²SCAN+rVV10 single point with band energies, 3 runs (64 atoms, 18 k-points, bands at 37 k-points): 16 to 30 s each on 16 vCPUs (AMD EPYC), summing to 64 s.", "Together these used 4.7 vCPU-hours."]}}